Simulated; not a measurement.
{"formula": "La5Ga5Al2", "space_group": "C2/m", "property": "Bader charges", "method": {"name": "r²SCAN, with Bader's analysis of the density", "program": "our DFT code", "known_error": "In our tests on over 100 crystals, our DFT code's and VASP's mean charges of an element differed by 0.01 e in the median, and by about 0.3 e at most, in perchlorates, where our DFT code's match a calculation with all the electrons."}, "notes": ["Sites are numbered by element in the order of the structure's list, and are given only where an element's atoms differ by 0.05 e or more.", "A Bader charge is not an oxidation state: in a salt it's usually smaller, and in an alloy it also counts how the atoms share the space.", "Our own script averages the atoms' charges, and gives any maximum of the density on a bond between two like atoms of a non-metal or metalloid to those atoms.", "Electrons between the atoms, as in an electride, count as an atom's unless the density has a maximum there."], "values": {"mean_charges_e": {"La": 1.25, "Ga": -1.42, "Al": 0.42}, "charges_of_unlike_sites_e": {"La1": 1.36, "La2": 1.21, "La3": 1.24, "Ga1": -0.89, "Ga2": -1.54, "Ga3": -1.56}, "mean_basin_volumes_Å3": {"La": 25.4, "Ga": 30.3, "Al": 17.3}}, "structure": {"cell": {"a": 15.601, "b": 4.263, "c": 11.483, "beta": 124.84}, "sites": [["La", "2a", 0, 0, 0], ["La", "4i", 0.3054, 0, 0.4059], ["La", "4i", 0.3704, 0, 0.1881], ["Ga", "2c", 0, 0, 0.5], ["Ga", "4i", 0.0681, 0, 0.3416], ["Ga", "4i", 0.3084, 0, 0.874], ["Al", "4i", 0.3931, 0, 0.739]], "relaxed_in": "r²SCAN", "starting_structure": "a calculated one from the Alexandria database"}, "ground_state": {"method": "r²SCAN", "program": "our DFT code", "energy_above_hull_meV_per_atom": 84, "magnetic_order": "none"}, "run_times": {"this_property": ["Our DFT code, r²SCAN single point with Bader charges (12 atoms, 300 k-points): 22 s on 16 vCPUs (AMD EPYC)."]}}